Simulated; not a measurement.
{"material": "amorphous SiO₂/largely crystalline HfO₂ with an oxide layer of 50% B and 50% Bi", "family": "dipole layers between amorphous silica and largely crystalline hafnia", "design": {"dopant": "Bi", "codopant": "B", "share": 50}, "added_cations_1e14_per_cm2": {"B": 3.63, "Bi": 3.63}, "method": "Learned potentials made this structure. NEP89 quenched the two films, and PET-MAD relaxed them, and then, with every mass set to 25 u, melted the middle of the stack at 5000 K, held it at 3200 K for 4.5 ps, cooled it to 1400 K in 9 ps and then to 100 K, and relaxed it. r²SCAN at 500 eV (PAW, Γ point, dipole correction) then relaxed it for up to 12 steps, towards 0.12 eV/Å. Atoms tagged 0 stayed where the potentials put them, and those tagged 2 moved as one body. The undoped stacks' and crystalline oxides' values were calculated beforehand in the DFT code, with the same PAW files. A threshold shift is the vacuum step of a blank, which is the same stack with a layer of HfO₂, less this stack's.", "check_against_measurements": "This method missed its check: for six elements, differences between mean shifts were 0.32 V off, where 0.25 was allowed and predicting no change gives 0.44. That supports a large change's direction, and not its size. The other quantities are unchecked. No measured shift was compared for B. No measured shift was compared for Bi.", "limits": "There is no silicon channel, gate metal or fixed charge, and the layer was put at the interface by hand. The potentials have no explicit long-range electrostatics. PET-MAD's energies favour large dipoles more than r²SCAN's do, so it probably exaggerates differences between layers. The slab's free faces can set its gap. The melt's height is fixed by an assumed volume for each oxide, which the added thickness mostly repeats.", "note": "This is one small glass. Its step scatters from glass to glass by 0.6 to 1.2 V, depending on the layer, so only the mean of many is a prediction. A state's shares are as the DFT code divides it among the atoms, and another division would give other shares.", "zero_of_the_shifts": "The blank only adds HfO₂ to HfO₂, which should shift nothing, yet its vacuum step lies 0.26 ± 0.05 V from that of the stack with no layer, for an unknown cause. So the zero of these shifts is unsure by about that much, and those from the blank were mostly more negative than the measured ones.", "threshold_shift_of_all_cells_V": {"mean": -0.601, "standard_error": 0.066, "cells": 128, "mean_from_the_stack_with_no_layer": -0.336}, "r2SCAN": {"vacuum_step_hafnia_less_silica_eV": -0.133, "slab_gap_eV": 1.644, "highest_filled_state_shares": {"O": 0.83, "Si": 0.01, "Hf": 0.02, "B": 0.01, "Bi": 0.14}, "lowest_empty_state_shares": {"O": 0.36, "Si": 0.02, "Hf": 0.0, "B": 0.01, "Bi": 0.61}, "threshold_shift_V": -1.459, "largest_force_left_eV_per_angstrom": 0.071, "dopants": {"B": {"effective_coordination_number": 2.95, "oxygen_bond_angstrom": 1.373, "share_of_its_oxygens_on_Si": 0.3, "share_of_its_oxygens_on_Hf": 0.3}, "Bi": {"effective_coordination_number": 2.67, "oxygen_bond_angstrom": 2.097, "share_of_its_oxygens_on_Si": 0.5, "share_of_its_oxygens_on_Hf": 0.3}}, "Si_O_Si_bridges": 42, "oxygens_on_one_Si": 12, "O_O_bonds": 0}, "structure_from_the_learned_potentials": {"cell_angstrom": [10.5, 10.5, 29.0], "elements": "O O O Si O O Si O O Si Si Si O O Si Si O Si O Si O Si Si Si O O Si O Si O O O Si Si O O Si O O Si O O Si O O O O O O O O O O Si O Si Si O O Si O O O O O O O O Si O O O O O O O Hf Hf Hf Hf Hf Hf O Hf O Hf O O O O Hf O Hf O O O Hf O O Hf O O O O O O Hf Hf O O O O Hf Hf O O O O O O O O O O Hf O O O O O Hf Hf Hf Hf O Hf O Hf O O O O O Hf O O O O O B B Bi O Bi B O B O O Bi O O Bi O", "tags": "10010000100000111011110111110010001010000100001011110011000110000111010121122221211111121222112222112211111121212121211121222121221122221212122111111111111111111111", "positions_angstrom": [[0.274, 0.551, 11.981], [1.394, 6.51, 7.353], [8.62, 4.161, 5.096], [0.456, 7.048, 10.992], [8.257, 10.079, 8.635], [5.277, 7.773, 5.567], [3.845, 8.242, 6.135], [9.301, 0.424, 6.534], [5.132, 8.116, 10.2], [4.896, 7.31, 8.846], [1.675, 0.043, 8.721], [8.517, 4.153, 8.224], [9.757, 8.275, 7.267], [2.667, 0.768, 7.684], [7.528, 0.617, 9.744], [5.628, 4.716, 12.263], [5.505, 3.15, 11.79], [6.628, 7.547, 6.421], [4.069, 5.987, 9.286], [1.421, 9.923, 11.77], [4.184, 2.248, 9.975], [6.484, 8.51, 11.033], [4.367, 3.67, 6.138], [5.347, 4.841, 15.406], [8.618, 1.225, 10.802], [8.377, 4.959, 9.605], [8.207, 6.001, 10.845], [6.583, 5.614, 16.185], [2.022, 5.938, 5.97], [6.277, 7.185, 7.988], [6.657, 10.068, 10.617], [3.202, 4.806, 6.004], [3.911, 0.792, 6.674], [8.727, 9.536, 7.185], [6.644, 1.956, 9.305], [3.847, 7.892, 7.739], [9.185, 0.835, 12.272], [3.892, 2.138, 5.716], [4.679, 3.568, 7.728], [0.535, 7.675, 8.073], [0.061, 2.708, 6.264], [9.687, 6.18, 11.617], [7.195, 4.681, 5.766], [7.486, 8.92, 6.354], [1.434, 8.998, 8.317], [0.747, 5.16, 5.254], [8.408, 10.144, 12.974], [3.81, 9.864, 5.893], [0.014, 7.063, 9.448], [7.064, 5.292, 11.755], [5.679, 3.248, 15.651], [9.274, 2.142, 13.272], [7.202, 4.192, 7.304], [10.064, 4.243, 5.915], [7.685, 7.5, 10.494], [3.158, 5.544, 10.548], [5.148, 2.332, 8.656], [7.341, 6.294, 5.705], [0.371, 0.977, 8.52], [6.148, 2.51, 17.003], [2.058, 0.095, 10.306], [2.702, 7.331, 5.381], [9.688, 4.899, 7.367], [8.979, 2.593, 8.34], [5.714, 4.137, 5.288], [1.972, 6.496, 11.151], [3.9, 5.348, 15.809], [4.248, 5.384, 11.736], [9.943, 1.676, 7.389], [0.568, 8.565, 11.532], [5.21, 1.019, 7.67], [2.561, 9.934, 12.836], [9.969, 0.898, 23.904], [8.528, 1.436, 19.166], [1.44, 9.944, 18.323], [1.219, 3.291, 21.888], [2.972, 4.708, 22.37], [1.219, 2.045, 23.476], [8.225, 7.29, 23.479], [10.189, 5.921, 18.307], [6.471, 4.709, 22.369], [7.977, 3.203, 19.772], [6.941, 1.135, 16.852], [8.218, 8.085, 19.837], [6.308, 1.962, 20.064], [3.16, 0.541, 18.214], [6.361, 7.164, 19.943], [8.231, 8.539, 21.897], [0.11, 0.749, 14.657], [1.221, 5.818, 22.089], [9.972, 9.954, 22.382], [1.223, 8.54, 21.896], [1.366, 3.416, 19.664], [10.161, 7.168, 19.971], [9.975, 8.586, 23.859], [2.971, 8.588, 23.852], [8.22, 2.043, 23.474], [2.969, 3.341, 23.845], [2.86, 7.266, 19.348], [6.317, 5.782, 18.37], [9.97, 3.339, 23.85], [4.72, 0.57, 22.086], [10.05, 9.733, 20.229], [8.123, 9.441, 18.416], [6.457, 9.611, 20.343], [9.745, 5.385, 16.446], [4.678, 8.363, 19.699], [3.216, 6.087, 17.588], [4.722, 5.822, 22.081], [9.632, 10.384, 16.581], [6.468, 3.34, 23.84], [3.017, 4.442, 20.362], [2.969, 9.956, 22.378], [6.69, 0.379, 18.753], [2.976, 6.146, 23.898], [6.452, 4.552, 20.205], [8.223, 0.566, 22.09], [9.878, 4.27, 19.904], [2.975, 2.045, 19.597], [4.833, 9.903, 18.36], [2.97, 0.9, 23.901], [7.122, 3.604, 17.866], [1.218, 0.568, 22.091], [4.718, 3.296, 21.886], [6.47, 9.957, 22.378], [0.614, 1.983, 18.538], [6.472, 6.146, 23.897], [3.046, 0.553, 16.264], [8.226, 3.291, 21.888], [8.223, 5.819, 22.086], [10.023, 0.319, 18.453], [4.638, 3.237, 19.753], [4.719, 2.046, 23.47], [4.724, 7.292, 23.476], [9.971, 6.144, 23.902], [9.972, 4.706, 22.374], [3.241, 2.439, 12.108], [1.222, 7.291, 23.48], [4.933, 7.197, 17.888], [6.473, 8.588, 23.85], [3.027, 9.679, 20.274], [4.722, 8.544, 21.894], [6.468, 0.899, 23.898], [1.287, 8.494, 19.757], [5.44, 10.334, 14.412], [2.321, 4.258, 10.044], [4.882, 2.065, 17.959], [2.405, 7.582, 16.39], [9.487, 2.712, 15.564], [9.784, 1.869, 14.563], [0.033, 10.26, 15.62], [7.086, 9.179, 14.303], [6.274, 8.249, 12.594], [8.525, 4.568, 15.122], [1.194, 8.158, 16.533], [0.848, 9.123, 15.557], [4.354, 2.582, 11.323], [4.578, 4.676, 18.318], [1.522, 4.939, 18.239], [3.483, 9.581, 14.831], [0.42, 7.731, 17.61], [5.681, 4.986, 13.83], [1.562, 2.565, 10.92], [8.238, 6.408, 18.491]]}, "structure_after_r2SCAN": {"cell_angstrom": [10.5, 10.5, 29.0], "elements": "O O O Si O O Si O O Si Si Si O O Si Si O Si O Si O Si Si Si O O Si O Si O O O Si Si O O Si O O Si O O Si O O O O O O O O O O Si O Si Si O O Si O O O O O O O O Si O O O O O O O Hf Hf Hf Hf Hf Hf O Hf O Hf O O O O Hf O Hf O O O Hf O O Hf O O O O O O Hf Hf O O O O Hf Hf O O O O O O O O O O Hf O O O O O Hf Hf Hf Hf O Hf O Hf O O O O O Hf O O O O O B B Bi O Bi B O B O O Bi O O Bi O", "tags": "10010000100000111011110111110010001010000100001011110011000110000111010121122221211111121222112222112211111121212121211121222121221122221212122111111111111111111111", "positions_angstrom": [[0.189, 0.448, 11.868], [1.394, 6.51, 7.353], [8.62, 4.161, 5.096], [0.464, 6.981, 10.979], [8.257, 10.079, 8.635], [5.277, 7.773, 5.567], [3.845, 8.242, 6.135], [9.301, 0.424, 6.534], [5.119, 8.102, 10.203], [4.896, 7.31, 8.846], [1.675, 0.043, 8.721], [8.517, 4.153, 8.224], [9.757, 8.275, 7.267], [2.667, 0.768, 7.684], [7.514, 0.614, 9.754], [5.643, 4.672, 12.252], [5.596, 3.122, 11.716], [6.628, 7.547, 6.421], [4.064, 5.968, 9.241], [1.391, 9.876, 11.75], [4.201, 2.208, 9.976], [6.469, 8.496, 11.057], [4.367, 3.67, 6.138], [5.143, 4.624, 15.364], [8.56, 1.259, 10.831], [8.344, 4.953, 9.603], [8.196, 5.99, 10.864], [6.313, 5.393, 16.199], [2.022, 5.938, 5.97], [6.277, 7.185, 7.988], [6.638, 10.047, 10.591], [3.202, 4.806, 6.004], [3.911, 0.792, 6.674], [8.727, 9.536, 7.185], [6.648, 1.955, 9.282], [3.847, 7.892, 7.739], [9.14, 0.789, 12.28], [3.892, 2.138, 5.716], [4.679, 3.568, 7.728], [0.535, 7.675, 8.073], [0.061, 2.708, 6.264], [9.692, 6.132, 11.589], [7.195, 4.681, 5.766], [7.486, 8.92, 6.354], [1.434, 8.998, 8.317], [0.747, 5.16, 5.254], [8.282, 10.144, 12.952], [3.81, 9.864, 5.893], [0.017, 7.05, 9.436], [7.075, 5.29, 11.801], [5.439, 3.001, 15.543], [9.388, 2.011, 13.362], [7.202, 4.192, 7.304], [10.064, 4.243, 5.915], [7.672, 7.487, 10.506], [3.172, 5.475, 10.501], [5.148, 2.332, 8.656], [7.341, 6.294, 5.705], [0.371, 0.977, 8.52], [5.964, 2.182, 16.821], [2.06, 0.078, 10.304], [2.702, 7.331, 5.381], [9.688, 4.899, 7.367], [8.979, 2.593, 8.34], [5.714, 4.137, 5.288], [1.975, 6.41, 11.101], [3.661, 5.048, 15.731], [4.278, 5.325, 11.668], [9.943, 1.676, 7.389], [0.612, 8.48, 11.545], [5.21, 1.019, 7.67], [2.522, 9.986, 12.82], [9.814, 0.627, 23.784], [8.351, 1.164, 18.934], [1.25, 9.593, 18.178], [1.065, 3.02, 21.768], [2.817, 4.437, 22.249], [1.065, 1.774, 23.356], [8.071, 7.019, 23.359], [10.027, 5.617, 18.237], [6.317, 4.438, 22.248], [7.852, 2.894, 19.669], [6.756, 0.806, 16.615], [8.06, 7.829, 19.721], [6.191, 1.691, 19.96], [2.936, 0.224, 18.154], [6.206, 6.916, 19.874], [8.076, 8.268, 21.776], [0.14, 0.362, 14.56], [1.066, 5.548, 21.969], [9.818, 9.683, 22.262], [1.068, 8.269, 21.776], [1.221, 3.104, 19.568], [9.996, 6.895, 19.883], [9.821, 8.315, 23.738], [2.816, 8.317, 23.732], [8.066, 1.772, 23.354], [2.814, 3.07, 23.724], [2.683, 6.967, 19.314], [6.153, 5.551, 18.289], [9.815, 3.068, 23.729], [4.566, 0.299, 21.965], [9.864, 9.464, 20.086], [7.935, 9.164, 18.273], [6.297, 9.371, 20.208], [9.594, 5.001, 16.414], [4.508, 8.091, 19.601], [3.039, 5.752, 17.549], [4.568, 5.552, 21.961], [9.517, 9.962, 16.403], [6.314, 3.068, 23.72], [2.876, 4.156, 20.231], [2.814, 9.685, 22.258], [6.492, 0.11, 18.614], [2.821, 5.874, 23.777], [6.333, 4.249, 20.038], [8.068, 0.295, 21.97], [9.726, 3.97, 19.802], [2.85, 1.762, 19.484], [4.644, 9.615, 18.237], [2.816, 0.629, 23.78], [7.095, 3.256, 17.58], [1.064, 0.297, 21.971], [4.564, 3.025, 21.765], [6.316, 9.686, 22.257], [0.495, 1.619, 18.493], [6.318, 5.875, 23.776], [2.877, 0.288, 16.194], [8.072, 3.02, 21.768], [8.069, 5.548, 21.965], [9.838, -0.0, 18.282], [4.497, 2.952, 19.651], [4.565, 1.775, 23.35], [4.569, 7.021, 23.355], [9.817, 5.873, 23.781], [9.818, 4.435, 22.253], [3.357, 2.409, 12.151], [1.068, 7.02, 23.36], [4.728, 6.914, 17.859], [6.319, 8.317, 23.729], [2.854, 9.428, 20.137], [4.567, 8.274, 21.773], [6.314, 0.628, 23.778], [1.114, 8.189, 19.657], [5.24, 10.311, 14.3], [2.344, 4.161, 10.042], [4.807, 1.744, 17.882], [2.35, 7.288, 16.361], [9.618, 2.215, 15.724], [9.891, 1.533, 14.614], [-0.021, 9.854, 15.494], [6.954, 9.247, 14.347], [6.245, 8.229, 12.608], [8.27, 3.862, 15.483], [1.115, 7.803, 16.445], [0.784, 8.726, 15.431], [4.428, 2.547, 11.318], [4.467, 4.356, 18.192], [1.356, 4.616, 18.158], [3.383, 9.386, 14.742], [0.3, 7.361, 17.485], [5.575, 4.848, 13.82], [1.624, 2.523, 11.07], [8.08, 6.141, 18.409]]}, "run_times": ["melt and quench of 2 cells with the learned potential PET-MAD, 64 runs (164 atoms): 2,165 to 8,249 s each on 4 vCPUs (AMD EPYC, Intel Xeon).", "r²SCAN relaxation, 128 runs (164 atoms): 113 to 926 s each on 16 vCPUs (AMD EPYC, Intel Xeon).", "HSE06 single point, 4 runs (164 atoms): 850 to 1,168 s each on 16 vCPUs (Intel Xeon)."]}